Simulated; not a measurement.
{"title": "Diffusion of Ni through TiSi₂, by Si vacancies", "series": ["Guests in TiSi₂, on the Si site", "Ni in silicides, on a non-metal's site"], "method": "Plane-wave PAW DFT in our DFT code, in a neutral periodic cell of the ideal crystal, of fixed size, at 0 K, with no zero-point energy or spin–orbit coupling. The learned potential PET-OMat-S 1.0 proposed starting structures, and gives none of the values. r²SCAN relaxed them with quicker settings: a 2×2×2 k-mesh, a smearing of 0.2 eV, coarser grids, larger cores for a host's late metals, and plane waves that fade out around 390 eV. r²SCAN's energies are single points at those structures, on a 6×6×5 mesh (interpolated from a coarser one) with that cutoff at 510 eV and a search for lower electronic and magnetic states, and are extrapolated from a smearing of 0.1 eV to none. PBEsol, RPBE and optB86b-vdW gave single points on the coarse mesh, with spin only where r²SCAN has moments and with those structures stretched to each one's own lattice, and take r²SCAN's correction for the mesh.", "search": "The potential found 32 forms and tried 98 paths between them. r²SCAN then made 19 relaxations, screened the saddles that could matter by single points, and made 16 climbing-image elastic bands, from bent starts. No saddle's vibrations were calculated. The search allows one vacancy, within 5.5 Å of the guest, and at most one host atom on a wrong site, so it leaves out clusters of vacancies. This is diffusion through the perfect lattice, while in a real film grain boundaries are often much faster.", "definitions": "The migration barrier is the highest saddle of the lowest path found on which the guest can travel without end, over the defect's lowest form. The pair has to travel as a whole, so the vacancy must also get round the guest, or leave it and come back. A binding energy is positive where the two attract. The activation energies are the highest saddle over the lone guest on its site, with and without the cost of making the vacancy, and hold at low temperature while few guests are paired. But where a vacancy costs less than the binding energy, most guests on these sites are paired in equilibrium, so the one with equilibrium vacancies counts from the pair, and equals the migration barrier. Clusters aren't allowed for. A guest that prefers another sort of site has to pay that difference too. A removed host atom goes to a reservoir at either of two limits. Each is where the host meets that pure element (hexagonal close-packed Ti; diamond-cubic Si) or, if that comes first, where the other element's vacancies cost nothing. Each method has its own limits, which are named as in r²SCAN. These are outer bounds, which ignore antisites, the host's other compounds and any that the guest would form. A relaxation volume is by how much the defect would swell the crystal at a fixed shape (which the bulk modulus also assumes), and directions are on the conventional cell's three axes.", "known_errors": "Against measurements, the main method's activation energies with equilibrium vacancies, taken at a pure element's chemical potential or midway between the two and not at these records' narrower limits, were 51% off on average (2.25 eV, and at worst 101% too high, for Mo in MoSi₂) for 10 cases in TiC, ZrC, NbC, NiAl, MoSi₂, TiSi₂, CoSi₂ and TiN, and 9 were too high. That misses our mark for the values. The other functionals erred alike. The cell's size and the search's limits explain a part. The rest, which wasn't tested, is probably that real samples are off stoichiometry, and diffuse by clusters of defects or along boundaries. So diffusion in a real film may be many decades faster. The barrier wasn't checked apart from the other terms. In tests, a final mesh 1.6 times as dense moved 9 barriers by 0.01 eV on average (0.4% of their size, and 0.03 eV at most), and 21 vacancies' formation energies by 0.03 eV on average (1.4% of their size, and 0.13 eV at most). Cells of twice the size moved 14 barriers by 0.09 eV on average (3.0% of their size, and 0.39 eV at most), and 12 vacancies' formation energies by 0.07 eV on average (2.3% of their size, and 0.29 eV at most). VASP in our DFT code's place moved 7 barriers by 0.01 eV on average (0.3% of their size, and 0.02 eV at most), and 4 vacancies' formation energies by 0.01 eV on average (0.3% of their size, and 0.02 eV at most). The search can miss a lower path or form. Of 53 routes that a test searched again, twice as hard and with other potentials, 4 ended with a saddle or a resting form over 0.1 eV lower, and 2 with one that much higher, by up to 23% of the barrier. Binding energies are less sure in proportion. The denser mesh moved 7 of them by 0.03 eV on average (9% of their size, and 0.06 eV at most), and the larger cells moved 10 by 0.04 eV (10%, and 0.14 eV at most).", "host": {"name": "TiSi₂", "structure": "the C54 phase", "space_group": "Fddd (70)", "r²SCAN lattice constants, Å": [4.779, 8.227, 8.523], "r²SCAN bulk modulus, GPa": 151, "supercell": "96 sites, at least 11.85 Å from their images", "formation energy, eV per atom": {"r²SCAN": -0.53, "PBEsol": -0.67, "RPBE": -0.52, "optB86b-vdW": -0.55}, "r²SCAN mean Bader charges, e": {"Ti": 1.25, "Si": -0.62}, "r²SCAN chemical potentials, in eV from the pure elements'": {"Ti-rich": {"Ti": 0.0, "Si": -0.79}, "Si-rich": {"Ti": -1.59, "Si": 0.0}}}, "values": {"migration barrier, eV": {"r²SCAN": 0.86, "PBEsol": 0.81, "RPBE": 0.8, "optB86b-vdW": 0.76}, "vacancy's formation energy, eV": {"against pure Si": {"r²SCAN": 2.46, "PBEsol": 2.91, "RPBE": 2.34, "optB86b-vdW": 2.54}, "Ti-rich": {"r²SCAN": 1.67, "PBEsol": 1.91, "RPBE": 1.56, "optB86b-vdW": 1.72}, "Si-rich": {"r²SCAN": 2.46, "PBEsol": 2.91, "RPBE": 2.34, "optB86b-vdW": 2.54}}, "activation energy with equilibrium vacancies, eV": {"Ti-rich": {"r²SCAN": 2.07, "PBEsol": 2.31, "RPBE": 1.96, "optB86b-vdW": 2.08}, "Si-rich": {"r²SCAN": 2.86, "PBEsol": 3.31, "RPBE": 2.73, "optB86b-vdW": 2.9}}, "binding energy of the lowest pair, eV": {"r²SCAN": 0.46, "PBEsol": 0.42, "RPBE": 0.41, "optB86b-vdW": 0.39}, "activation energy at a fixed concentration of vacancies, eV": {"r²SCAN": 0.4, "PBEsol": 0.4, "RPBE": 0.39, "optB86b-vdW": 0.36}, "r²SCAN binding energy of a pair 5.48 Å apart, partly with the quicker settings, eV": 0.09, "the path's highest hop that moves the guest": {"in which": "the guest moves 1.57 Å", "its top over the lowest pair, eV": {"r²SCAN": 0.68, "PBEsol": 0.63, "RPBE": 0.64, "optB86b-vdW": 0.61}}, "directions": "That barrier is for travel along [1 -1 0] or any equivalent. A vacancy that goes further than 5.5 Å from the guest wasn't tried, and might open more directions at that barrier.", "migration barrier in all three dimensions (an upper bound), eV": {"r²SCAN": 0.93, "PBEsol": 0.89, "RPBE": 0.85, "optB86b-vdW": 0.81}, "agreement": "r²SCAN, PBEsol, RPBE and optB86b-vdW put the migration barrier from 0.76 to 0.86 eV, a spread of 12% of r²SCAN's value."}, "rates": {"about": "Each is log₁₀ of a rate in s⁻¹, as ν exp(−E/kT) with that functional's energy. ν is 3.6 THz, the frequency in a sine-shaped well of the limiting hop's r²SCAN height, length and mass. That leaves out the entropy and the number of equivalent hops, which can add two or more decades, and an error of 0.1 eV is 0.75 decades at 400 °C.", "one pair's passages over the highest saddle": {"100 °C": {"r²SCAN": 1.0, "PBEsol": 1.6, "RPBE": 1.8, "optB86b-vdW": 2.4}, "400 °C": {"r²SCAN": 6.1, "PBEsol": 6.5, "RPBE": 6.6, "optB86b-vdW": 6.9}, "800 °C": {"r²SCAN": 8.5, "PBEsol": 8.7, "RPBE": 8.8, "optB86b-vdW": 9.0}}}, "the lowest form, in r²SCAN": {"form": "The guest lies off the sites, 1.34 Å from the nearest. Empty sites: Si (1.3 Å from the guest), Si (1.3 Å from the guest).", "guest's nearest atoms' distances, Å": {"Si": [2.42, 2.42, 2.42, 2.42], "Ti": [2.52, 2.52]}, "guest's Bader charge, e": -0.55, "guest's Bader volume, Å³": 15.7, "guest's moment, μB": 0.0, "relaxation volume, Å³": -0.8, "atoms around the guest (x y z from it, Å)": "Si 1.12 0.69 2.02; Si 1.12 -0.69 -2.02; Si -1.12 -0.69 2.02; Si -1.12 0.70 -2.02; Ti 2.52 0.00 0.00; Ti -2.52 0.00 0.00; Ti 1.18 -2.02 2.10; Ti -1.19 -2.02 -2.10; Ti 1.18 2.02 -2.10; Ti -1.19 2.02 2.10"}, "the highest saddle, in r²SCAN": {"on a hop in which": "an atom of Si moves 2.63 Å", "that atom's nearest atoms' distances, Å": {"Si": [2.44, 2.88, 2.93], "Ti": [2.46, 2.52, 2.89], "Ni": [2.47]}, "guest's nearest atoms' distances, Å": {"Si": [2.47, 2.47, 2.49, 2.5, 2.64, 3.17], "Ti": [2.51, 2.59, 2.73, 2.8, 2.83]}, "guest's Bader charge, e": -0.68, "guest's Bader volume, Å³": 14.2, "guest's moment, μB": 0.0, "relaxation volume, Å³": 0.9, "atoms around the guest (x y z from it, Å)": "Si -1.10 0.64 2.11; Si 1.43 -1.55 -1.29; Si 1.14 0.73 -2.09; Si 0.00 2.50 0.07; Ti -1.21 -0.68 -2.10; Ti 1.22 -0.71 2.17; Si -2.29 -1.31 0.11; Ti 2.39 1.31 0.05; Ti -2.42 1.40 0.07; Ti -0.10 -2.82 0.17; Si -1.20 2.09 -2.06; Si -1.22 -2.01 2.24; Si 1.20 2.07 2.19"}, "path": {"about": "Energies here are r²SCAN's with the quicker settings, over form A, which is the lowest with the final ones. These hops can be repeated without end, and each round advances the guest by 2.38 Å along [1 -1 0] on average.", "forms": {"A": {"energy, eV": 0.0, "form": "The guest lies off the sites, 1.34 Å from the nearest. Empty sites: Si (1.3 Å from the guest), Si (1.3 Å from the guest)."}, "B": {"energy, eV": 0.21, "form": "The guest is on a site of Si, 0.12 Å from its centre. Empty site: Si (2.5 Å from the guest)."}, "C": {"energy, eV": 0.25, "form": "The guest is on a site of Si, 0.11 Å from its centre. Empty site: Si (3.1 Å from the guest)."}, "D": {"energy, eV": 0.36, "form": "The guest is on a site of Si, 0.13 Å from its centre. Empty site: Si (2.9 Å from the guest)."}, "E": {"energy, eV": 0.58, "form": "The guest lies off the sites, 1.49 Å from the nearest. Empty sites: Si (1.5 Å from the guest), Si (1.5 Å from the guest)."}}, "hops": [{"from": "B", "to": "C", "in which": "an atom of Si moves 2.64 Å", "top, eV": 0.43}, {"from": "C", "to": "D", "in which": "an atom of Si moves 2.63 Å", "top, eV": 0.77}, {"from": "D", "to": "E", "in which": "the guest moves 1.57 Å", "top, eV": 0.65}, {"from": "E", "to": "D", "in which": "the guest moves 1.57 Å", "top, eV": 0.65}, {"from": "D", "to": "C", "in which": "an atom of Si moves 2.63 Å", "top, eV": 0.77}, {"from": "C", "to": "B", "in which": "an atom of Si moves 2.64 Å", "top, eV": 0.43}, {"from": "B", "to": "B", "in which": "the guest moves 2.46 Å", "top, eV": 0.45}]}, "run_times": ["r²SCAN relaxation of the perfect supercell, in our DFT code (96 atoms): 31 s on 16 vCPUs (AMD EPYC).", "r²SCAN single points at the full cutoff, on the fine mesh with a search for lower electronic states, and on the coarse mesh, in our DFT code, 7 runs (95 to 96 atoms): 503 to 775 s each on 16 vCPUs (AMD EPYC).", "single points in PBEsol, RPBE, optB86b-vdW, in our DFT code, 4 runs (95 to 96 atoms): 62 to 483 s each on 8 vCPUs (AMD EPYC).", "relaxations of a reference crystal or molecule in each functional, in our DFT code, 8 runs (1 to 8 atoms): 6 to 113 s each on 8 vCPUs (AMD EPYC).", "a search for forms and paths with the learned potential PET-OMat-S 1.0, which only proposes structures (95 atoms): 419 s on 8 vCPUs (AMD EPYC).", "a stretch of the search for the lowest path, which is many r²SCAN relaxations and elastic bands, in our DFT code, 2 runs (95 atoms): 563 to 2,969 s each on 16 vCPUs (AMD EPYC).", "a search for single sites' forms with the learned potential PET-OMat-S 1.0, which only proposes structures, 2 runs (95 to 96 atoms): 32 to 204 s each on 4 vCPUs (AMD EPYC).", "r²SCAN relaxations of one site, in our DFT code, 2 runs (95 to 96 atoms): 105 to 213 s each on 8 vCPUs (AMD EPYC)."]}